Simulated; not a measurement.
{"formula": "Bi3IrO7", "space_group": "P-1", "property": "relaxed structure and formation energy", "method": {"name": "r²SCAN", "program": "The DFT code, and the DFT code for spin–orbit coupling, in r²SCAN's locally collinear form", "known_error": "On oxides and halides in our tests, it missed measured formation enthalpies by 0.07 eV per atom and volumes by 1% on average. Its competing phases and elements may have used any of our builds. Put on one zero, their energies agreed within 0.13 meV per atom in nine of ten, but about one magnetic run in fifty ended in another state."}, "notes": ["A learned potential took the relaxation's first steps, and DFT finished it. No distortion of lower symmetry was looked for, except any that an order of spins or orbitals brings, so the crystal may be unstable against one.", "The values with spin–orbit coupling rest on a further run, with no atom moved and the spins started along c. All the others leave it out. In our tests on four compounds of Pb, formation energies lay 0.12 eV per atom below measured enthalpies on average without the coupling, and 0.03 below with it.", "The hull is built from a list of measured and predicted phases of these elements, in the same method. Most of those were relaxed by a learned potential and then loosely by DFT, which in a few left the potential's cell as it was.", "In our tests the cohesive energies of 22 transition metals missed by 0.4 eV per atom on average, and a compound carries its elements' errors in proportion.", "Without spin–orbit coupling, which lowers free atoms of Tl, Pb, Bi and Po, the cohesive energy is too high.", "A label such as Bi1 counts that element's sites, in the structure's order.", "The formation energy is relative to rhombohedral Bi, fcc Ir and O₂ molecules.", "Its two gaps alone don't show whether spin–orbit coupling has inverted the bands.", "Without a U, r²SCAN can turn an insulating oxide or halide with moments into a metal.", "The magnetic orders were compared without spin–orbit coupling, which is strong on Ir, and can change which is lowest.", "r²SCAN can give a metal moments that are too large, or that the real one lacks, and can choose the wrong order."], "caution": "Some of these results are doubtful; see the notes after them.", "structure": {"cell": {"a": 6.477, "b": 7.038, "c": 7.475, "alpha": 74.51, "beta": 89.76, "gamma": 76.76}, "sites": [["Bi", "2i", 0.2409, 0.5589, 0.3595], ["Bi", "2i", 0.2655, 0.5009, 0.873], ["Bi", "2i", 0.4729, 0.0064, 0.2543], ["Ir", "1a", 0, 0, 0], ["Ir", "1b", 0, 0, 0.5], ["O", "2i", 0.0941, 0.923, 0.2691], ["O", "2i", 0.116, 0.7062, 0.6064], ["O", "2i", 0.1256, 0.7059, 0.0434], ["O", "2i", 0.2748, 0.0586, 0.9531], ["O", "2i", 0.2777, 0.0552, 0.5161], ["O", "2i", 0.4691, 0.3621, 0.175], ["O", "2i", 0.4762, 0.3376, 0.652]], "relaxed_in": "r²SCAN", "before_relaxation": {"source": "a guess, made by putting other elements into another crystal's structure, and relaxing or resizing it with learned potentials", "space_group": "P-1", "cell": {"a": 6.472, "b": 6.944, "c": 7.47, "alpha": 74.3, "beta": 89.75, "gamma": 77.51}, "sites": [["Bi", "2i", 0.2444, 0.5486, 0.3629], ["Bi", "2i", 0.2641, 0.4956, 0.8736], ["Bi", "2i", 0.4733, 0.0065, 0.2553], ["Ir", "1a", 0, 0, 0], ["Ir", "1b", 0, 0, 0.5], ["O", "2i", 0.0997, 0.927, 0.2683], ["O", "2i", 0.1132, 0.7042, 0.6065], ["O", "2i", 0.121, 0.7041, 0.0442], ["O", "2i", 0.2738, 0.0638, 0.95], ["O", "2i", 0.2769, 0.0618, 0.5153], ["O", "2i", 0.4646, 0.3641, 0.1766], ["O", "2i", 0.471, 0.3415, 0.6482]]}}, "values": {"formation_energy_eV_per_atom": -1.173, "energy_above_hull_meV_per_atom": 0, "cohesive_energy_eV_per_atom": 4.25, "band_gap_eV": 0.0, "states_at_fermi_level_per_eV_per_atom": 0.1, "unenhanced_sommerfeld_coefficient_mJ_per_K2_per_mol_of_atoms": 0.23, "density_g_per_cm3": 9.69, "volume_Å3_per_atom": 14.5, "magnetic_order": "antiferromagnetic", "kind_of_order_is_decided_in_this_method": true, "net_moment_μB_per_formula_unit": 0.0, "formation_energy_with_spin_orbit_eV_per_atom": -1.061, "band_gap_with_spin_orbit_eV": 0.07, "dimensions_of_bonding": 3, "is_polar": false, "nearest_neighbours_Å": {"Ir–O": 1.93, "Bi–O": 2.11}, "neighbours": {"Bi1": "6 O at 2.11 to 2.58 Å", "Bi2": "6 O (5 at 2.14 to 2.49 and 1 at 2.99 Å) [1 more O at 3.18 Å]", "Bi3": "7 O at 2.25 to 2.65 Å", "Ir1 and Ir2": "6 O at 1.93 to 2.00 Å [IrO₆ octahedron, angles 79 to 101°]", "O1": "2 Ir at 2.00 Å (139° apart) and 2 Bi at 2.43 and 2.65 Å", "O2, O3 and O5": "1 Ir at 1.94 to 1.98 Å and 2 Bi at 2.20 to 2.40 Å", "O4": "1 Ir at 1.93 Å and 3 Bi (1 at 2.30, 1 at 2.49 and 1 at 2.99 Å)", "O6": "4 Bi (1 at 2.14, 1 at 2.41 and 2 at 2.46 Å)", "O7": "4 Bi at 2.11 to 2.58 Å"}, "shortest_distances_of_other_pairs_Å": {"Bi–Ir": 3.56, "Bi–Bi": 3.59, "Ir–Ir": 3.74}, "lowest_mixture_of_other_formulas": [{"formula": "Bi3Ir3O11", "space_group": "Pn-3", "share_of_atoms": 0.515, "formation_energy_eV_per_atom": -1.102, "structure_is_from": "the Materials Project"}, {"formula": "Bi4O7", "space_group": "P-1", "share_of_atoms": 0.333, "formation_energy_eV_per_atom": -1.197, "structure_is_from": "the Materials Project"}, {"formula": "Bi2O3", "space_group": "P2_1/c", "share_of_atoms": 0.151, "formation_energy_eV_per_atom": -1.284, "structure_is_from": "the Materials Project"}], "energy_above_that_mixture_meV_per_atom": -12}, "notes_on_the_results": {"notes": ["The states at the Fermi level are averaged over about 0.1 eV. Its bands overlap so little that this average may be what gives it most of them, so they and the Sommerfeld coefficient are only rough.", "Through its 6 O, Bi1 shares edges with 5 Bi and 2 Ir, and corners with 2 Bi (Bi–O–Bi 115 to 122°). Through its 6 O, Bi2 shares edges with 6 Bi, and corners with 1 Bi (Bi–O–Bi 128°) and 3 Ir. Through its 7 O, Bi3 shares edges with 5 Bi and 2 Ir, and corners with 3 Bi and 2 Ir. Through its 6 O, Ir1 shares edges with 4 Bi, and corners with 6 Bi and 2 Ir (Ir–O–Ir 139°). Through its 6 O, Ir2 shares edges with 4 Bi, and corners with 4 Bi and 2 Ir (Ir–O–Ir 139°).", "Another structure of this formula, one from Alexandria in space group C222_1, lies 33 meV per atom above the crystal.", "The relaxed crystal is itself among the listed phases, one built by analogy with a form of Bi₃SbO₇.", "Any gap is under 0.05 eV, as the valence and conduction bands touch or nearly do. They are at most 0.02 eV apart.", "The run with the coupling has a gap of 0.07 eV, and the ground state has none without it, where one under 0.05 eV counts as none. With the coupling, single spins ended up to 17° from their starting order and axis, so its changes include that.", "With spin–orbit coupling, Ir's spin density can point many ways within each atom, and r²SCAN has no unique form for that. The run with it takes the locally collinear form, which follows the spin's direction at each point. The gap and Ir's spin can depend strongly on that choice, and on the code. The projected form, which is the DFT code's default and takes only the spin along one axis, tends to give narrower gaps, and the multicollinear form wider ones. None is known to be the most accurate. We haven't tested this form's energies or densities of states against another code."]}, "run_times": {"relaxation_and_ground_state": ["The learned potential PET-MAD, first guess at the structure, which DFT may not use (22 atoms): 14 s on 4 vCPUs (AMD EPYC).", "r²SCAN single point, 21 runs: from 11 s (22 atoms, 100 k-points, light settings) to 77 s (44 atoms, 144 k-points, spin-polarised) on 16 vCPUs (AMD EPYC), summing to 10 min.", "r²SCAN relaxation, 3 runs (spin-polarised): from 38 s (22 atoms, 144 k-points, 5 steps) to 1.8 min (44 atoms, 72 k-points, 6 steps) on 16 vCPUs (AMD EPYC), summing to 3.5 min.", "r²SCAN single point with band energies, 3 runs (44 atoms, 144 k-points, spin-polarised): from 65 s (bands at 15 k-points) to 3.5 min (bands at 198 k-points) on 16 vCPUs (AMD EPYC), summing to 6.2 min.", "r²SCAN single point with band energies (44 atoms, 32 k-points, bands at 13 k-points, with the density of states on a finer mesh, spin-polarised): 2.1 min on 16 vCPUs (Intel Xeon).", "r²SCAN+SOC single point with band energies (44 atoms, 32 k-points, bands at 13 k-points, with a search for the band edges over many further k-points, with the density of states on a finer mesh): 35 min on 16 vCPUs (Intel Xeon).", "Together these used 15 vCPU-hours."]}}